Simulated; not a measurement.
{"material": "amorphous Ta₀.₉La₀.₁O₂.₄ on GaSb", "family": "amorphous insulators on silicon, germanium and other cubic channels", "design": {"channel": "GaSb", "host": "Ta", "guest": "La", "share": 0.1, "nitrogen": 0}, "what": "one cell of amorphous Ta₀.₉La₀.₁O₂.₄", "formula": "La3Ta27O72", "method": "Quenched from the melt with the learned potential PET-MAD, which also gave the vibrations, and relaxed with its cell in r²SCAN (our DFT code). The gap with vibrations is from one snapshot, so its difference from the gap at rest is noisy. A gap is at Γ. It passes over one filled level for every 20 anions, and up to as many empty ones that are spread over fewer than ten atoms. The optical permittivity is from r²SCAN in VASP.", "check_against_measurements": {"summary": "This method failed its check, against internal photoemission from one group on 12 channels and photoemission from seven groups on silicon. Between channels, a change in the insulator's conduction edge over the channel's valence edge was 0.68 eV off (root mean square), where 0.5 was allowed and predicting no change gives 0.70. A change of insulator was 0.69 eV off for electrons, against 0.64, and 0.87 for holes, against 0.92. Without silica, both were about twice as far off as predicting no change. Against internal photoemission, the conduction edges of insulators other than silica lay 0.5 eV too low on silicon, on average, and 0.5 eV too high on germanium. Barriers for holes were 0.7 eV too high on average, and Al₂O₃'s and HfO₂'s on silicon 0.9 to 2.3 eV too high. Nine of the alloy channels weren't compared, SiGe among them. The channel's gap, which the barrier for electrons subtracts, is unchecked, as are the density, the permittivity and the bonds.", "properties": {}}, "caveats": ["By our own rule, a cell is partly crystallised if its cations' strongest Bragg peak is over half a perfect crystal's. Glassy ones have 0.15 to 0.4 of it, and some lie between.", "The hybrid's gaps of these glasses can miss those of real films by about 2 eV either way. Silica's is 9.9 eV against a measured 8.9 (Afanas'ev and Stesmans, 2000)."], "quench_ps": 14.1, "partly_crystallised": false, "density_g_cm3": 7.321, "optical_permittivity_zz": 4.25, "gap_ev": {"r2scan": 3.981, "hse06": 5.044, "dielectric_dependent_pbe0": 5.675, "dielectric_dependent_pbe0_with_vibrations": 5.426}, "cations": {"La": {"anions_around": 7.0, "median_bond_angstrom": 2.519}, "Ta": {"anions_around": 5.741, "median_bond_angstrom": 1.966}}, "largest_force_left_ev_angstrom": 0.039, "structure_from_learned_potential": {"lattice_angstrom": [[11.372, 0.0, 0.0], [0.0, 11.372, 0.0], [0.0, 0.0, 11.372]], "sites_fractional": [["La", 0.6167, 0.1302, 0.0107], ["Ta", 0.0437, 0.3997, 0.1081], ["O", 0.3922, 0.2292, 0.9813], ["O", 0.4866, 0.274, 0.7535], ["Ta", 0.8253, 0.0348, 0.7746], ["O", 0.3435, 0.6869, 0.6751], ["O", 0.1986, 0.0995, 0.7871], ["Ta", 0.9276, 0.1048, 0.0722], ["O", 0.8485, 0.9496, 0.6269], ["O", 0.48, 0.4339, 0.3738], ["La", 0.4128, 0.9542, 0.3876], ["O", 0.6296, 0.1729, 0.5574], ["O", 0.6323, 0.916, 0.1711], ["O", 0.7746, 0.8951, 0.8549], ["Ta", 0.0854, 0.4162, 0.786], ["Ta", 0.816, 0.6137, 0.6948], ["O", 0.2844, 0.5048, 0.4508], ["O", 0.4753, 0.7517, 0.0647], ["O", 0.2913, 0.0663, 0.5435], ["O", 0.9523, 0.2544, 0.1306], ["Ta", 0.7958, 0.9411, 0.2247], ["O", 0.5083, 0.7823, 0.8076], ["O", 0.7601, 0.5617, 0.8458], ["O", 0.181, 0.2914, 0.0971], ["O", 0.9557, 0.024, 0.2285], ["O", 0.4965, 0.7702, 0.3153], ["O", 0.497, 0.6259, 0.5153], ["O", 0.0776, 0.4257, 0.2723], ["Ta", 0.3829, 0.353, 0.8727], ["O", 0.5148, 0.976, 0.9552], ["Ta", 0.6908, 0.1605, 0.404], ["Ta", 0.8847, 0.3349, 0.6044], ["O", 0.0171, 0.4271, 0.4948], ["Ta", 0.1784, 0.396, 0.4047], ["Ta", 0.939, 0.5698, 0.4394], ["O", 0.2934, 0.8824, 0.8006], ["O", 0.5851, 0.5859, 0.2646], ["O", 0.8217, 0.5075, 0.5499], ["O", 0.7747, 0.7763, 0.2569], ["Ta", 0.2179, 0.7265, 0.7683], ["Ta", 0.9795, 0.8588, 0.5756], ["O", 0.9225, 0.6879, 0.995], ["O", 0.4973, 0.8721, 0.5614], ["O", 0.9086, 0.7355, 0.7603], ["Ta", 0.4243, 0.6038, 0.3693], ["O", 0.294, 0.7163, 0.3815], ["O", 0.222, 0.7387, 0.1605], ["O", 0.0988, 0.8183, 0.899], ["O", 0.839, 0.1211, 0.9336], ["O", 0.7106, 0.6632, 0.0832], ["Ta", 0.2824, 0.6079, 0.0715], ["O", 0.8341, 0.1921, 0.6996], ["Ta", 0.87, 0.6492, 0.152], ["Ta", 0.4197, 0.8508, 0.9315], ["O", 0.0578, 0.0386, 0.5736], ["O", 0.1151, 0.8027, 0.6538], ["Ta", 0.582, 0.4091, 0.251], ["O", 0.3655, 0.5562, 0.2044], ["O", 0.7622, 0.0977, 0.1493], ["Ta", 0.1679, 0.9772, 0.9006], ["O", 0.2809, 0.3165, 0.3014], ["O", 0.6821, 0.3027, 0.8888], ["O", 0.6577, 0.0875, 0.793], ["O", 0.6742, 0.6868, 0.659], ["O", 0.6934, 0.3077, 0.3171], ["O", 0.5158, 0.473, 0.8623], ["O", 0.7733, 0.0155, 0.375], ["Ta", 0.6614, 0.4589, 0.9292], ["O", 0.1352, 0.5396, 0.0702], ["Ta", 0.3256, 0.241, 0.1576], ["O", 0.9022, 0.4901, 0.1044], ["O", 0.1641, 0.2503, 0.4907], ["O", 0.8508, 0.5604, 0.3065], ["O", 0.8506, 0.2456, 0.4741], ["O", 0.043, 0.2844, 0.6799], ["O", 0.0178, 0.8716, 0.4192], ["O", 0.9821, 0.9788, 0.8221], ["O", 0.9008, 0.7068, 0.5432], ["O", 0.0845, 0.6406, 0.4116], ["O", 0.2879, 0.9479, 0.0057], ["Ta", 0.598, 0.7464, 0.1807], ["Ta", 0.5093, 0.7376, 0.643], ["La", 0.1008, 0.0759, 0.3523], ["O", 0.3326, 0.4625, 0.9835], ["O", 0.145, 0.5738, 0.7834], ["O", 0.4903, 0.2917, 0.175], ["O", 0.6452, 0.44, 0.0894], ["O", 0.2481, 0.3503, 0.776], ["O", 0.2113, 0.9197, 0.3249], ["O", 0.3023, 0.6968, 0.9247], ["Ta", 0.1741, 0.1379, 0.6251], ["Ta", 0.9206, 0.8273, 0.9112], ["O", 0.0809, 0.064, 0.0172], ["O", 0.9388, 0.4764, 0.7252], ["Ta", 0.1489, 0.7653, 0.3081], ["O", 0.8787, 0.9114, 0.0608], ["Ta", 0.6417, 0.2353, 0.7127], ["O", 0.0374, 0.3731, 0.9302], ["O", 0.5534, 0.1043, 0.3457], ["O", 0.7238, 0.3725, 0.6683], ["O", 0.309, 0.0974, 0.2211], ["O", 0.0003, 0.7318, 0.2167]]}, "structure_after_r2scan": {"lattice_angstrom": [[11.308, -0.093, -0.108], [-0.093, 11.246, -0.398], [-0.108, -0.398, 11.529]], "sites_fractional": [["La", 0.6221, 0.1527, 0.0116], ["Ta", 0.0422, 0.3984, 0.1047], ["O", 0.3866, 0.2417, 0.9756], ["O", 0.4902, 0.3012, 0.7465], ["Ta", 0.8257, 0.0445, 0.7754], ["O", 0.3429, 0.6836, 0.6675], ["O", 0.1947, 0.0931, 0.7843], ["Ta", 0.9352, 0.1013, 0.0694], ["O", 0.8623, 0.966, 0.6242], ["O", 0.4639, 0.421, 0.3637], ["La", 0.4302, 0.9498, 0.423], ["O", 0.6381, 0.1751, 0.5682], ["O", 0.6295, 0.9087, 0.1701], ["O", 0.773, 0.8973, 0.8382], ["Ta", 0.1043, 0.413, 0.7977], ["Ta", 0.7989, 0.5758, 0.7161], ["O", 0.2855, 0.5093, 0.4433], ["O", 0.471, 0.7551, 0.062], ["O", 0.3217, 0.0898, 0.5613], ["O", 0.9554, 0.2552, 0.1385], ["Ta", 0.796, 0.9502, 0.2157], ["O", 0.5051, 0.7824, 0.8138], ["O", 0.7461, 0.5409, 0.8628], ["O", 0.1888, 0.3113, 0.0888], ["O", 0.9603, 0.0305, 0.2253], ["O", 0.5048, 0.7624, 0.3116], ["O", 0.497, 0.6304, 0.5033], ["O", 0.0797, 0.4291, 0.2695], ["Ta", 0.3778, 0.3523, 0.8663], ["O", 0.5104, 0.9869, 0.9656], ["Ta", 0.6968, 0.1572, 0.4189], ["Ta", 0.8987, 0.3382, 0.6096], ["O", 0.0242, 0.4375, 0.4992], ["Ta", 0.1709, 0.4001, 0.4066], ["Ta", 0.9402, 0.5858, 0.4457], ["O", 0.2929, 0.8835, 0.7997], ["O", 0.5815, 0.5656, 0.2623], ["O", 0.8355, 0.5084, 0.5562], ["O", 0.7752, 0.7731, 0.2272], ["Ta", 0.2137, 0.7255, 0.7578], ["Ta", 0.9938, 0.8817, 0.5599], ["O", 0.893, 0.7011, 0.9994], ["O", 0.5182, 0.8696, 0.5833], ["O", 0.8946, 0.708, 0.7659], ["Ta", 0.427, 0.5927, 0.3607], ["O", 0.3012, 0.7109, 0.3696], ["O", 0.2263, 0.7496, 0.1571], ["O", 0.0904, 0.8126, 0.8856], ["O", 0.8379, 0.1279, 0.9377], ["O", 0.6845, 0.6205, 0.0783], ["Ta", 0.2693, 0.617, 0.0611], ["O", 0.8369, 0.205, 0.7113], ["Ta", 0.878, 0.6472, 0.1517], ["Ta", 0.4148, 0.857, 0.9377], ["O", 0.082, 0.0455, 0.5668], ["O", 0.111, 0.808, 0.6481], ["Ta", 0.5837, 0.3891, 0.2597], ["O", 0.3603, 0.5516, 0.1759], ["O", 0.7595, 0.0988, 0.1518], ["Ta", 0.1623, 0.9772, 0.8906], ["O", 0.2646, 0.2991, 0.3014], ["O", 0.6756, 0.318, 0.8904], ["O", 0.6584, 0.0973, 0.7897], ["O", 0.6621, 0.6557, 0.673], ["O", 0.6911, 0.3068, 0.3467], ["O", 0.4957, 0.4756, 0.9308], ["O", 0.7775, 0.0097, 0.3723], ["Ta", 0.6543, 0.4736, 0.9769], ["O", 0.1209, 0.5503, 0.0722], ["Ta", 0.3158, 0.2347, 0.1561], ["O", 0.8939, 0.485, 0.0956], ["O", 0.1701, 0.2564, 0.4927], ["O", 0.855, 0.5718, 0.3099], ["O", 0.8604, 0.2358, 0.4812], ["O", 0.0488, 0.2853, 0.6787], ["O", 0.0306, 0.8795, 0.4021], ["O", 0.9806, 0.9799, 0.8273], ["O", 0.9027, 0.7335, 0.526], ["O", 0.0886, 0.648, 0.4073], ["O", 0.2789, 0.9466, 0.0028], ["Ta", 0.5936, 0.7422, 0.1772], ["Ta", 0.5109, 0.7313, 0.6521], ["La", 0.1197, 0.0847, 0.3474], ["O", 0.2597, 0.4623, 0.9138], ["O", 0.1433, 0.5724, 0.7566], ["O", 0.4871, 0.2627, 0.1826], ["O", 0.6627, 0.3793, 0.1076], ["O", 0.2517, 0.314, 0.7448], ["O", 0.2358, 0.9231, 0.3463], ["O", 0.2947, 0.6984, 0.9155], ["Ta", 0.1963, 0.1593, 0.6323], ["Ta", 0.9118, 0.8241, 0.8978], ["O", 0.087, 0.0771, 0.0127], ["O", 0.9453, 0.4657, 0.7438], ["Ta", 0.1591, 0.7701, 0.3119], ["O", 0.8782, 0.9226, 0.0504], ["Ta", 0.65, 0.2521, 0.7264], ["O", 0.0381, 0.3638, 0.9299], ["O", 0.5561, 0.0943, 0.3591], ["O", 0.7343, 0.3878, 0.6742], ["O", 0.2707, 0.09, 0.1928], ["O", 0.0111, 0.7255, 0.2117]]}, "run_times": ["r²SCAN and HSE06 on the channel's crystal in our DFT code (8 atoms): 64 s on 16 vCPUs (AMD EPYC).", "melt, quench and vibrations of the glass with PET-MAD, 6 runs (102 atoms): 1,970 to 2,643 s each on 4 vCPUs (AMD EPYC).", "r²SCAN relaxation of the glass in our DFT code, 6 runs (102 atoms): 142 to 890 s each on 16 vCPUs (AMD EPYC, Intel Xeon).", "levels of the glass in our DFT code, once with HSE06 and twice with dielectric-dependent PBE0, 6 runs (102 atoms): 246 to 553 s each on 16 vCPUs (AMD EPYC).", "melt and quench of the insulator on the channel with PET-MAD, 10 runs (243 atoms): 782 to 2,846 s each on 16 vCPUs (AMD EPYC, Intel Xeon).", "r²SCAN relaxation of the stack in our DFT code, 10 runs (243 atoms): 350 to 1,229 s each on 16 vCPUs (AMD EPYC, Intel Xeon)."]}